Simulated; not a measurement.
{"formula": "Cr3Rh3S8", "space_group": "P-1", "property": "Bader charges", "method": {"name": "r²SCAN, with Bader's analysis of the density", "program": "our DFT code", "known_error": "In our tests on over 100 crystals, our DFT code's and VASP's mean charges of an element differed by 0.01 e in the median, and by about 0.3 e at most, in perchlorates, where our DFT code's match a calculation with all the electrons."}, "notes": ["Sites are numbered by element in the order of the structure's list, and are given only where an element's atoms differ by 0.05 e or more.", "A Bader charge is not an oxidation state: in a salt it's usually smaller, and in an alloy it also counts how the atoms share the space.", "Our own script averages the atoms' charges, and gives any maximum of the density on a bond between two like atoms of a non-metal or metalloid to those atoms.", "Electrons between the atoms, as in an electride, count as an atom's unless the density has a maximum there.", "The remaining notes are on the crystal's structure and ground state.", "Without a U, r²SCAN can turn an insulating sulfide or selenide with moments into a metal, as r²SCAN did GaV₄S₈ in our tests, though most such metals had no gap in HSE06 either.", "r²SCAN can give a metal moments that are too large, or that the real one lacks, and can choose the wrong order."], "values": {"mean_charges_e": {"Cr": 1.35, "Rh": 0.53, "S": -0.71}, "charges_of_unlike_sites_e": {"Rh1": 0.5, "Rh2": 0.55, "S1": -0.71, "S2": -0.82, "S3": -0.67, "S4": -0.64}, "mean_basin_volumes_Å3": {"Cr": 9.6, "Rh": 14.1, "S": 19.8}}, "structure": {"cell": {"a": 6.064, "b": 6.431, "c": 6.871, "alpha": 105.16, "beta": 90.22, "gamma": 116.13}, "sites": [["Cr", "1a", 0, 0, 0], ["Cr", "2i", 0.2819, 0.5247, 0.6315], ["Rh", "1b", 0, 0, 0.5], ["Rh", "2i", 0.2813, 0.5281, 0.1377], ["S", "2i", 0.0249, 0.7328, 0.1818], ["S", "2i", 0.0244, 0.7349, 0.6852], ["S", "2i", 0.446, 0.244, 0.5574], ["S", "2i", 0.4525, 0.2519, 0.061]], "relaxed_in": "r²SCAN", "starting_structure": "a calculated one from the Materials Project"}, "ground_state": {"method": "r²SCAN", "program": "our DFT code", "energy_above_hull_meV_per_atom": 58, "magnetic_order": "antiferromagnetic"}, "run_times": {"this_property": ["Our DFT code, r²SCAN single point with Bader charges (28 atoms, 224 k-points, spin-polarised): 1.9 min on 16 vCPUs (AMD EPYC)."]}}